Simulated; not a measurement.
{"formula": "CrRh9Ir2", "space_group": "P4/mmm", "property": "Bader charges", "method": {"name": "r²SCAN, with Bader's analysis of the density", "program": "our DFT code", "known_error": "In our tests on over 100 crystals, our DFT code's and VASP's mean charges of an element differed by 0.01 e in the median, and by about 0.3 e at most, in perchlorates, where our DFT code's match a calculation with all the electrons."}, "notes": ["Sites are numbered by element in the order of the structure's list, and are given only where an element's atoms differ by 0.05 e or more.", "A Bader charge is not an oxidation state: in a salt it's usually smaller, and in an alloy it also counts how the atoms share the space.", "Our own script averages the atoms' charges, and gives any maximum of the density on a bond between two like atoms of a non-metal or metalloid to those atoms.", "Electrons between the atoms, as in an electride, count as an atom's unless the density has a maximum there.", "The values leave out spin–orbit coupling.", "The remaining notes are on the crystal's structure and ground state.", "r²SCAN puts the magnetic metals Cr, Fe and Co too low in energy beside many of their compounds, so one that has been made can seem unstable, most of all where that element is among its competing phases.", "r²SCAN can give a metal moments that are too large, or that the real one lacks, and can choose the wrong order."], "values": {"mean_charges_e": {"Cr": 1.01, "Rh": -0.07, "Ir": -0.18}, "charges_of_unlike_sites_e": {"Rh1": -0.3, "Rh2": 0.07, "Rh3": 0.05, "Rh4": -0.15}, "mean_basin_volumes_Å3": {"Cr": 9.7, "Rh": 13.9, "Ir": 15.3}}, "structure": {"cell": {"a": 3.8, "c": 11.424}, "sites": [["Cr", "1a", 0, 0, 0], ["Rh", "1c", 0.5, 0.5, 0], ["Rh", "2e", 0, 0.5, 0.5], ["Rh", "2h", 0.5, 0.5, 0.3324], ["Rh", "4i", 0, 0.5, 0.1655], ["Ir", "2g", 0, 0, 0.3336]], "relaxed_in": "r²SCAN", "starting_structure": "a calculated one from the Alexandria database"}, "ground_state": {"method": "r²SCAN", "program": "our DFT code", "energy_above_hull_meV_per_atom": 22, "magnetic_order": "ferromagnetic"}, "run_times": {"this_property": ["Our DFT code, r²SCAN single point with Bader charges (12 atoms, 800 k-points, spin-polarised): 63 s on 16 vCPUs (Intel Xeon)."]}}